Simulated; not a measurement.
{"material": "amorphous SiO₂/largely crystalline HfO₂ with an oxide layer of 50% Dy and 50% Y", "family": "dipole layers between amorphous silica and largely crystalline hafnia", "design": {"dopant": "Dy", "codopant": "Y", "share": 50}, "added_cations_1e14_per_cm2": {"Dy": 3.63, "Y": 3.63}, "method": "Learned potentials made this structure. NEP89 quenched the two films, and PET-MAD relaxed them, and then, with every mass set to 25 u, melted the middle of the stack at 5000 K, held it at 3200 K for 4.5 ps, cooled it to 1400 K in 9 ps and then to 100 K, and relaxed it. r²SCAN in our DFT code at 500 eV (PAW, Γ point, dipole correction) then relaxed it for up to 12 steps, towards 0.12 eV/Å. Atoms tagged 0 stayed where the potentials put them, and those tagged 2 moved as one body. The undoped stacks' and crystalline oxides' values were calculated beforehand in our DFT code, with the same PAW files. A threshold shift is the vacuum step of a blank, which is the same stack with a layer of HfO₂, less this stack's. The learned potential is poor for open 4f shells, so it melted Y in place of Dy, and only the DFT relaxation tells the two apart. There Dy is trivalent, with its 4f electrons held in the core, so their levels are left out of the gap.", "check_against_measurements": "This method missed its check: for six elements, differences between mean shifts were 0.32 V off, where 0.25 was allowed and predicting no change gives 0.44. That supports a large change's direction, and not its size. The other quantities are unchecked. Measured with Dy alone, in other stacks: about −0.25 V from a 1 nm cap, of which an unknown share reached the interface (Van Elshocht et al., Journal of Vacuum Science and Technology B 27, 209, 2009). Measured with Y alone, in other stacks: −0.14 V for 0.1 nm of its oxide, and −0.22 V for 0.7 nm (Zheng et al., IEEE Transactions on Electron Devices, 2022).", "limits": "There is no silicon channel, gate metal or fixed charge, and the layer was put at the interface by hand. The potentials have no explicit long-range electrostatics. PET-MAD's energies favour large dipoles more than r²SCAN's do, so it probably exaggerates differences between layers. The slab's free faces can set its gap. The melt's height is fixed by an assumed volume for each oxide, which the added thickness mostly repeats.", "note": "This is one small glass. Its step scatters from glass to glass by 0.6 to 1.2 V, depending on the layer, so only the mean of many is a prediction. A state's shares are as our DFT code divides it among the atoms, and another division would give other shares.", "caution": "Some of these results are doubtful; see the notes after them.", "zero_of_the_shifts": "The blank only adds HfO₂ to HfO₂, which should shift nothing, yet its vacuum step lies 0.26 ± 0.05 V from that of the stack with no layer, for an unknown cause. So the zero of these shifts is unsure by about that much, and those from the blank were mostly more negative than the measured ones.", "threshold_shift_of_all_cells_V": {"mean": -0.301, "standard_error": 0.07, "cells": 128, "mean_from_the_stack_with_no_layer": -0.036}, "r2SCAN": {"vacuum_step_hafnia_less_silica_eV": -0.953, "slab_gap_eV": 4.31, "highest_filled_state_shares": {"O": 0.94, "Si": 0.0, "Hf": 0.04, "Y": 0.0, "Dy": 0.01}, "lowest_empty_state_shares": {"O": 0.39, "Si": 0.0, "Hf": 0.6, "Y": 0.0, "Dy": 0.0}, "threshold_shift_V": -0.323, "largest_force_left_eV_per_angstrom": 0.087, "dopants": {"Dy": {"effective_coordination_number": 5.74, "oxygen_bond_angstrom": 2.27, "share_of_its_oxygens_on_Si": 0.44, "share_of_its_oxygens_on_Hf": 0.78}, "Y": {"effective_coordination_number": 5.27, "oxygen_bond_angstrom": 2.271, "share_of_its_oxygens_on_Si": 0.48, "share_of_its_oxygens_on_Hf": 0.62}}, "Si_O_Si_bridges": 40, "oxygens_on_one_Si": 16, "O_O_bonds": 0}, "structure_from_the_learned_potentials": {"cell_angstrom": [10.5, 10.5, 29.0], "elements": "O O O O O O Si O Si Si Si O O O O O Si Si Si O O O O O O Si Si Si O O O Si O O O O Si O O O O Si O O O O Si Si O O Si Si O O Si O O O O O Si Si Si Si O O O Si O O O Si O O Hf O O Hf Hf Hf O O O Hf O O O O Hf O O O Hf O O Hf O O O O Hf O Hf O O Hf O O O O O O Hf Hf Hf O Hf Hf O O O Hf Hf O Hf O O O Hf O Hf O O O O O O O O Hf Hf O O Hf O O O Y O Dy O Y O O Y O Dy O Y O O Dy Dy O", "tags": "01000110010010111010110110011101111010000110111101110000110000011010101022221112112112212212212122211122122221112211111112221112121121212122221111111111111111111111", "positions_angstrom": [[2.609, 7.785, 8.101], [8.168, 5.076, 11.323], [5.663, 5.964, 8.318], [4.306, 8.141, 6.153], [8.296, 1.01, 5.99], [5.139, 6.281, 14.213], [9.122, 9.569, 11.714], [8.242, 5.737, 7.313], [5.286, 4.387, 8.252], [9.905, 9.354, 14.594], [10.488, 8.053, 6.267], [6.395, 3.799, 7.243], [1.945, 2.914, 12.231], [2.153, 3.563, 5.533], [5.187, 3.983, 9.829], [1.368, 9.692, 9.235], [0.756, 3.774, 12.794], [8.825, 5.439, 5.827], [1.289, 8.1, 8.926], [3.838, 4.085, 7.59], [3.828, 1.518, 8.853], [0.794, 5.364, 12.138], [0.274, 1.742, 5.823], [9.907, 10.428, 10.587], [6.126, 1.073, 12.94], [6.728, 1.001, 6.32], [0.624, 3.317, 6.067], [3.892, 6.038, 15.26], [7.674, 6.959, 9.634], [10.02, 10.373, 15.833], [6.477, 1.127, 7.948], [5.155, 0.651, 8.817], [9.758, 3.224, 12.397], [5.616, 0.774, 10.401], [4.781, 3.244, 12.481], [6.797, 8.0, 7.337], [0.546, 3.372, 9.177], [1.538, 8.068, 5.749], [9.853, 0.628, 8.017], [2.889, 5.972, 6.078], [6.051, 10.086, 5.896], [1.798, 5.713, 10.869], [1.039, 1.847, 9.556], [4.785, 4.361, 5.173], [6.706, 3.323, 14.306], [1.656, 4.372, 9.868], [5.529, 2.394, 13.675], [0.285, 0.39, 9.332], [9.567, 6.902, 5.529], [9.566, 3.575, 9.767], [6.802, 0.967, 11.484], [8.006, 6.753, 11.211], [9.976, 4.324, 5.497], [4.895, 9.647, 8.218], [7.15, 6.618, 8.13], [6.222, 2.207, 5.336], [3.882, 4.46, 15.665], [1.228, 7.079, 10.193], [7.487, 4.775, 5.064], [0.604, 3.731, 7.621], [3.409, 4.463, 6.056], [5.507, 8.925, 6.899], [6.265, 3.812, 5.622], [8.746, 3.546, 11.176], [3.322, 5.739, 11.303], [0.049, 7.833, 7.919], [7.649, 2.349, 11.16], [2.859, 7.511, 6.518], [9.157, 7.906, 11.544], [9.984, 9.557, 5.918], [7.608, 10.072, 11.503], [9.77, 0.587, 6.41], [8.788, 3.641, 21.922], [1.795, 8.892, 21.929], [7.038, 10.306, 22.407], [3.538, 1.246, 23.936], [0.112, 4.823, 20.158], [5.606, 3.333, 16.318], [1.739, 3.468, 19.79], [5.29, 2.393, 23.51], [3.46, 10.102, 20.244], [8.708, 5.514, 14.334], [3.544, 8.937, 23.887], [3.466, 0.778, 18.46], [0.288, 2.22, 19.214], [1.791, 6.17, 22.119], [7.041, 6.496, 23.932], [8.99, 10.485, 18.35], [7.04, 5.056, 22.406], [1.791, 3.642, 21.925], [1.831, 7.086, 18.426], [5.293, 3.639, 21.923], [3.539, 10.305, 22.411], [6.949, 7.506, 16.496], [8.79, 8.89, 21.925], [1.739, 8.676, 19.846], [0.042, 6.496, 23.934], [5.289, 0.918, 22.122], [7.04, 1.247, 23.932], [7.364, 2.38, 16.794], [10.329, 6.203, 18.501], [0.156, 10.069, 20.352], [8.789, 2.393, 23.507], [3.541, 3.688, 23.881], [8.559, 7.337, 18.659], [1.792, 7.641, 23.511], [1.79, 0.92, 22.121], [0.04, 1.248, 23.934], [3.542, 6.494, 23.932], [4.97, 2.078, 17.875], [6.86, 5.05, 16.127], [3.593, 4.8, 20.274], [0.04, 10.307, 22.41], [3.54, 5.056, 22.406], [8.987, 9.022, 19.79], [3.4, 2.259, 19.839], [5.348, 3.399, 19.766], [7.207, 6.74, 14.732], [6.956, 4.749, 20.202], [5.271, 4.643, 18.117], [2.452, 6.484, 14.688], [5.291, 7.642, 23.508], [1.79, 2.393, 23.509], [0.039, 8.938, 23.885], [7.048, 6.098, 17.914], [5.588, 7.07, 18.954], [6.916, 2.117, 19.73], [8.79, 0.917, 22.119], [3.676, 6.096, 18.69], [5.288, 8.89, 21.923], [5.144, 8.789, 19.835], [7.02, 9.696, 20.145], [5.291, 6.168, 22.117], [8.832, 4.831, 17.962], [7.038, 8.939, 23.882], [0.024, 7.611, 20.008], [7.04, 3.69, 23.884], [5.0, 9.937, 18.166], [0.037, 3.689, 23.881], [0.04, 5.057, 22.407], [8.791, 7.642, 23.51], [8.791, 6.169, 22.12], [3.494, 7.576, 20.111], [0.175, 0.906, 17.485], [0.842, 8.579, 14.565], [1.784, 9.777, 18.055], [6.838, 6.922, 12.319], [6.882, 0.694, 18.097], [8.812, 8.132, 14.558], [1.89, 3.478, 16.15], [2.182, 1.574, 17.127], [8.753, 3.388, 19.688], [0.227, 6.532, 16.511], [10.336, 2.594, 16.521], [5.266, 5.321, 12.005], [0.663, 4.111, 14.379], [0.155, 6.465, 14.263], [9.715, 10.07, 13.125], [3.489, 2.735, 10.61], [3.908, 6.882, 16.688], [4.676, 2.029, 15.0], [8.673, 3.686, 15.57], [1.92, 8.003, 16.417], [2.08, 4.518, 18.097]]}, "structure_after_r2SCAN": {"cell_angstrom": [10.5, 10.5, 29.0], "elements": "O O O O O O Si O Si Si Si O O O O O Si Si Si O O O O O O Si Si Si O O O Si O O O O Si O O O O Si O O O O Si Si O O Si Si O O Si O O O O O Si Si Si Si O O O Si O O O Si O O Hf O O Hf Hf Hf O O O Hf O O O O Hf O O O Hf O O Hf O O O O Hf O Hf O O Hf O O O O O O Hf Hf Hf O Hf Hf O O O Hf Hf O Hf O O O Hf O Hf O O O O O O O O Hf Hf O O Hf O O O Y O Dy O Y O O Y O Dy O Y O O Dy Dy O", "tags": "01000110010010111010110110011101111010000110111101110000110000011010101022221112112112212212212122211122122221112211111112221112121121212122221111111111111111111111", "positions_angstrom": [[2.609, 7.785, 8.101], [8.123, 5.059, 11.23], [5.663, 5.964, 8.318], [4.306, 8.141, 6.153], [8.296, 1.01, 5.99], [5.08, 6.263, 14.044], [9.042, 9.577, 11.628], [8.242, 5.737, 7.313], [5.286, 4.387, 8.252], [9.841, 9.316, 14.433], [10.488, 8.053, 6.267], [6.395, 3.799, 7.243], [1.871, 2.86, 12.155], [2.153, 3.563, 5.533], [5.184, 3.953, 9.808], [1.381, 9.691, 9.215], [0.682, 3.73, 12.697], [8.825, 5.439, 5.827], [1.292, 8.096, 8.925], [3.838, 4.085, 7.59], [3.786, 1.525, 8.716], [0.735, 5.304, 12.024], [0.274, 1.742, 5.823], [9.931, 10.413, 10.571], [6.173, 1.002, 12.868], [6.728, 1.001, 6.32], [0.624, 3.317, 6.067], [3.8, 6.02, 15.038], [7.702, 6.987, 9.598], [10.08, 10.24, 15.721], [6.477, 1.127, 7.948], [5.114, 0.667, 8.761], [9.682, 3.175, 12.317], [5.489, 0.83, 10.364], [4.708, 3.112, 12.345], [6.797, 8.0, 7.337], [0.542, 3.359, 9.163], [1.538, 8.068, 5.749], [9.853, 0.628, 8.017], [2.889, 5.972, 6.078], [6.051, 10.086, 5.896], [1.805, 5.683, 10.824], [1.049, 1.838, 9.538], [4.785, 4.361, 5.173], [6.612, 3.361, 14.096], [1.665, 4.357, 9.815], [5.493, 2.321, 13.54], [0.295, 0.384, 9.318], [9.567, 6.902, 5.529], [9.552, 3.551, 9.711], [6.753, 0.958, 11.37], [7.989, 6.742, 11.168], [9.976, 4.324, 5.497], [4.895, 9.647, 8.218], [7.15, 6.618, 8.13], [6.222, 2.207, 5.336], [3.821, 4.438, 15.433], [1.245, 7.073, 10.184], [7.487, 4.775, 5.064], [0.604, 3.731, 7.621], [3.409, 4.463, 6.056], [5.507, 8.925, 6.899], [6.265, 3.812, 5.622], [8.692, 3.526, 11.092], [3.32, 5.679, 11.276], [0.049, 7.833, 7.919], [7.583, 2.344, 11.041], [2.859, 7.511, 6.518], [9.128, 7.911, 11.516], [9.984, 9.557, 5.918], [7.549, 10.06, 11.244], [9.77, 0.587, 6.41], [8.748, 3.648, 21.654], [1.755, 8.899, 21.661], [6.999, 10.313, 22.139], [3.499, 1.253, 23.668], [0.074, 4.827, 19.912], [5.561, 3.348, 16.122], [1.703, 3.475, 19.55], [5.25, 2.4, 23.242], [3.432, 10.103, 19.991], [8.63, 5.501, 14.138], [3.504, 8.944, 23.619], [3.448, 0.776, 18.232], [0.247, 2.222, 19.015], [1.752, 6.177, 21.851], [7.001, 6.504, 23.664], [8.925, 10.491, 18.127], [7.0, 5.063, 22.138], [1.751, 3.65, 21.657], [1.788, 7.106, 18.166], [5.253, 3.646, 21.655], [3.5, 10.312, 22.143], [6.888, 7.49, 16.343], [8.75, 8.897, 21.658], [1.701, 8.676, 19.588], [0.002, 6.504, 23.666], [5.249, 0.926, 21.854], [7.001, 1.254, 23.664], [7.315, 2.378, 16.568], [10.315, 6.197, 18.263], [0.116, 10.07, 20.069], [8.749, 2.401, 23.239], [3.502, 3.695, 23.613], [8.519, 7.294, 18.461], [1.753, 7.648, 23.244], [1.751, 0.927, 21.853], [-0.0, 1.255, 23.666], [3.502, 6.502, 23.664], [4.944, 2.091, 17.685], [6.823, 5.034, 15.948], [3.534, 4.804, 20.01], [0.0, 10.314, 22.142], [3.501, 5.063, 22.138], [8.94, 9.006, 19.538], [3.355, 2.261, 19.611], [5.303, 3.391, 19.518], [7.143, 6.728, 14.58], [6.921, 4.769, 19.899], [5.189, 4.641, 17.876], [2.371, 6.466, 14.453], [5.251, 7.649, 23.24], [1.751, 2.4, 23.242], [-0.0, 8.945, 23.617], [7.013, 6.068, 17.739], [5.529, 7.06, 18.721], [6.881, 2.127, 19.497], [8.75, 0.924, 21.851], [3.623, 6.117, 18.444], [5.249, 8.898, 21.655], [5.108, 8.785, 19.575], [6.974, 9.693, 19.885], [5.251, 6.175, 21.849], [8.842, 4.8, 17.685], [6.998, 8.946, 23.614], [-0.004, 7.609, 19.761], [7.001, 3.697, 23.616], [4.964, 9.934, 17.908], [-0.002, 3.696, 23.613], [0.0, 5.064, 22.139], [8.751, 7.649, 23.242], [8.751, 6.176, 21.852], [3.448, 7.583, 19.863], [0.16, 0.863, 17.33], [0.772, 8.556, 14.235], [1.769, 9.783, 17.812], [6.792, 6.908, 12.228], [6.842, 0.69, 17.857], [8.746, 8.108, 14.421], [1.846, 3.446, 15.947], [2.16, 1.578, 16.928], [8.727, 3.366, 19.429], [0.17, 6.597, 16.275], [10.291, 2.511, 16.324], [5.274, 5.218, 11.946], [0.559, 4.106, 14.265], [0.076, 6.457, 14.061], [9.491, 10.152, 13.064], [3.453, 2.668, 10.535], [3.824, 6.88, 16.448], [4.652, 1.961, 14.867], [8.654, 3.691, 15.419], [1.856, 8.039, 16.141], [1.979, 4.537, 17.846]]}, "notes_on_the_results": {"known_limit": "Where our DFT code holds a lanthanide's 4f shell in the core, it uses pslibrary's PAW files with an added f projector. That projector was set by agreement with VASP, so a repeat in VASP isn't wholly independent. "}, "run_times": ["melt and quench of 2 cells with the learned potential PET-MAD, 64 runs (164 atoms): 2,441 to 5,552 s each on 4 vCPUs (AMD EPYC, Intel Xeon).", "r²SCAN relaxation in our DFT code, 128 runs (164 atoms): 108 to 2,228 s each on 16 vCPUs (AMD EPYC, Intel Xeon).", "HSE06 single point in our DFT code, 4 runs (164 atoms): 458 to 1,429 s each on 16 vCPUs (AMD EPYC, Intel Xeon)."]}